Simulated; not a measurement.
{"formula": "C13H14ClN3O3", "space_group": "P-1", "property": "effective masses", "method": {"name": "r²SCAN+rVV10 without spin–orbit coupling or phonons, as the bare bands' conductivity masses, averaged over each edge's carriers at 300 K", "program": "The DFT code and BoltzTraP2 26.3.1"}, "notes": ["A carrier's mass is the harmonic mean over directions.", "The distance to the next band is the least at one k-point, among the states within 0.1 eV of the edge.", "A density-of-states mass gives the effective density of states at 300 K, and can lie under the conductivity mass where a band isn't parabolic.", "Values are capped at 50 mₑ. A heavier mass is only rough, and the interpolation's noise can make it far too light.", "Coordinates of k are in the reciprocal axes of the conventional cell.", "The remaining notes are on the crystal's structure and ground state.", "In a crystal of molecules, the gap in r²SCAN+rVV10 was typically 35 to 45% narrower than by G₀W₀ in our tests."], "caution": "Some of these results are doubtful; see the notes after them.", "structure": {"cell": {"a": 7.16, "b": 8.842, "c": 11.021, "alpha": 104.45, "beta": 99.45, "gamma": 95.92}, "sites": [["C", "2i", 0.0114, 0.2652, 0.3043], ["C", "2i", 0.0755, 0.003, 0.2894], ["C", "2i", 0.0901, 0.9779, 0.1614], ["C", "2i", 0.1043, 0.8841, 0.3511], ["C", "2i", 0.1348, 0.8348, 0.0962], ["C", "2i", 0.1509, 0.7435, 0.2854], ["C", "2i", 0.1664, 0.7165, 0.1571], ["C", "2i", 0.2228, 0.5663, 0.0923], ["C", "2i", 0.3029, 0.3908, 0.6692], ["C", "2i", 0.3374, 0.2572, 0.7257], ["C", "2i", 0.3723, 0.1143, 0.6513], ["C", "2i", 0.3815, 0.1647, 0.9045], ["C", "2i", 0.4076, 0.0018, 0.716], ["H", "2i", 0.0136, 0.6374, 0.6205], ["H", "2i", 0.0715, 0.0695, 0.1132], ["H", "2i", 0.1135, 0.7674, 0.774], ["H", "2i", 0.0901, 0.9045, 0.45], ["H", "2i", 0.1389, 0.3003, 0.2696], ["H", "2i", 0.1502, 0.8153, -0.0024], ["H", "2i", 0.1773, 0.6518, 0.3327], ["H", "2i", 0.2071, 0.4618, 0.7173], ["H", "2i", 0.2442, 0.3474, 0.567], ["H", "2i", 0.2726, 0.4437, 0.9312], ["H", "2i", 0.3623, 0.2956, 0.08], ["H", "2i", 0.3709, 0.094, 0.5505], ["H", "2i", 0.4397, 0.4672, 0.6841], ["H", "2i", 0.4468, 0.1123, 0.0744], ["O", "2i", 0.0356, 0.1388, 0.362], ["O", "2i", 0.2261, 0.5478, 0.9702], ["O", "2i", 0.2651, 0.4678, 0.1496], ["N", "2i", 0.3404, 0.2821, 0.8506], ["N", "2i", 0.3911, 0.19, 0.0294], ["N", "2i", 0.413, 0.0214, 0.8384], ["Cl", "2i", 0.4473, 0.8159, 0.632]], "relaxed_in": "r²SCAN+rVV10", "starting_structure": "a measured one from the Crystallography Open Database"}, "values": {"electron_mass_mₑ": 25, "electron_masses_by_direction_mₑ": {"at 25° from [1−1−1]": 13, "at 5° from [01−1]": 38, "at 14° from [111]": "over 50"}, "electron_density_of_states_mass_mₑ": 15, "effective_density_of_conduction_states_at_300_K_per_cm3": 1.4e+21, "conduction_bottom_at": "zone-boundary point k = (0, 0.5, −0.5)", "distance_to_the_next_conduction_band_eV": 0.0, "hole_mass_mₑ": 31, "hole_masses_by_direction_mₑ": {"at 10° from a": 16, "at 6° from the normal to the ac plane": 47, "at 14° from the normal to the ab plane": "over 50"}, "hole_density_of_states_mass_mₑ": 15, "effective_density_of_valence_states_at_300_K_per_cm3": 1.4e+21, "valence_top_at": "zone-boundary point k = (0, 0.5, −0.5)", "distance_to_the_next_valence_band_eV": 0.01}, "ground_state": {"method": "r²SCAN+rVV10", "program": "dft", "energy_above_hull_meV_per_atom": 218, "magnetic_order": "none"}, "notes_on_the_results": {"notes": ["Electrons, whose edge lies at the zone-boundary point k = (0, 0.5, −0.5): 13.2 mₑ at 25° from [1−1−1], 38.2 at 5° from [01−1] and 58 at 14° from [111], with a harmonic mean of 25.2. Their density-of-states mass, with all bands and valleys, is 14.6 mₑ. At the edge's own wavevector, the next band lies 0.09 eV higher. Among the states within 0.1 eV of the edge, that vertical distance falls to zero.", "Holes, whose edge lies at the zone-boundary point k = (0, 0.5, −0.5): 16.4 mₑ at 10° from a, 47.3 at 6° from the normal to the ac plane and 68 at 14° from the normal to the ab plane, with a harmonic mean of 30.9. Their density-of-states mass, with all bands and valleys, is 14.6 mₑ. At the edge's own wavevector, the next band lies 0.04 eV lower. Among the states within 0.1 eV of the edge, that vertical distance falls to about 0.01 eV.", "A check of the slopes at some points suggests that the interpolation makes the holes about 9% too heavy.", "The remaining notes are on the crystal's structure and ground state.", "Its volume ends 7% smaller than in the measured structure from which it began. The calculation leaves out thermal and zero-point expansion."], "on_the_method": {"known_error": "We have no test on crystals of molecules or on bands as narrow as its electrons' and holes', whose masses depend strongly on the functional, and whose real carriers often hop as small polarons."}}, "run_times": {"this_property": ["r²SCAN+rVV10 single point with band energies, 4 runs (68 atoms, 18 k-points): from 49 s (bands at 50 k-points) to 89 s (bands at 320 k-points) on 16 vCPUs (Intel Xeon), summing to 4.5 min.", "BoltzTraP2, band interpolation and Boltzmann transport (68 atoms, 8 bands, 92 irreducible k-points): 3 s on 4 vCPUs (AMD EPYC).", "Together these used 72 vCPU-minutes."]}}